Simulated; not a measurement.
{"formula": "Sr2La2O5", "space_group": "Cmce", "property": "Seebeck coefficient against doping and temperature", "of": {"carriers": "holes"}, "method": {"name": "Boltzmann equation at a constant relaxation time, on HSE06's bands with spin–orbit coupling, as our own script fitted them to its levels and r²SCAN's", "program": "The DFT code and BoltzTraP2 26.3.1", "known_error": "In our only tests with gaps over 1 eV in r²SCAN, on three oxides and TiCoSb, whose gaps reach 2.2 eV, it fell short of all 14 measured coefficients, typically by a third."}, "notes": ["BoltzTraP2 interpolated the bands from 96 k-points that symmetry leaves distinct, and misses further points near the edges by about 1 meV.", "Each mass is that of one parabolic band with as many holes and the same conductivity or Seebeck coefficient.", "While one sign of carrier conducts, the coefficient depends on how the relaxation time changes with energy, and not on its length. The second set of values has scattering in proportion to the density of states, which in doped crystals missed measurements by more, nearly always falling short, and sometimes had the wrong sign.", "Doping only moves the Fermi level in the static crystal's bands, which is crude at 10²¹ per cm³. Phonon drag and polarons are left out, and whether the crystal can be so doped or so heated isn't calculated.", "The remaining notes are on the crystal's structure and ground state.", "The gap in r²SCAN is typically 20 to 30% too narrow, by our tests."], "caution": "Some of these results are doubtful; see the notes after them.", "values": {"net_doping_per_cm3": [1e+18, 1e+19, 1e+20, 1e+21], "seebeck_coefficient_microvolt_per_K": {"300 K": [634, 436, 244, 99], "600 K": [734, 536, 340, 158], "900 K": [784, 586, 388, 196]}, "seebeck_coefficient_with_scattering_by_density_of_states_microvolt_per_K": {"300 K": [571, 374, 187, 48], "600 K": [669, 471, 276, 100], "900 K": [724, 526, 329, 139]}, "seebeck_coefficient_by_axis_microvolt_per_K": {"a": {"300 K": [650, 454, 277, 169], "600 K": [870, 672, 477, 296], "900 K": [933, 735, 536, 338]}, "b": {"300 K": [636, 438, 244, 94], "600 K": [728, 529, 333, 149], "900 K": [772, 574, 376, 182]}, "c": {"300 K": [631, 434, 242, 101], "600 K": [735, 537, 341, 160], "900 K": [783, 585, 387, 194]}}, "conductivity_over_relaxation_time_1e18_per_ohm_m_s": {"300 K": [0.014, 0.14, 1.3, 10], "600 K": [0.01, 0.1, 1.0, 8.9], "900 K": [0.0079, 0.079, 0.78, 7.0]}, "conductivity_over_relaxation_time_by_axis_1e18_per_ohm_m_s": {"a": {"300 K": [0.00042, 0.0042, 0.039, 0.45], "600 K": [0.00061, 0.0061, 0.062, 0.76], "900 K": [0.00093, 0.0093, 0.094, 1.0]}, "b": {"300 K": [0.021, 0.21, 2.0, 16], "600 K": [0.015, 0.15, 1.5, 13], "900 K": [0.011, 0.11, 1.1, 9.8]}, "c": {"300 K": [0.02, 0.2, 1.9, 15], "600 K": [0.015, 0.15, 1.5, 13], "900 K": [0.011, 0.11, 1.1, 10]}}, "fermi_level_below_the_valence_band_top_eV": {"300 K": [-0.13, -0.07, 0.0, 0.1], "600 K": [-0.32, -0.2, -0.08, 0.07], "900 K": [-0.54, -0.36, -0.18, 0.01]}, "conductivity_mass_in_electron_masses": {"300 K": [2.1, 2.1, 2.2, 2.7], "600 K": [2.7, 2.7, 2.8, 3.2], "900 K": [3.6, 3.6, 3.6, 4.0]}, "seebeck_mass_in_electron_masses": {"300 K": [3.0, 3.0, 3.0, 3.5], "600 K": [3.2, 3.2, 3.2, 3.3], "900 K": [3.2, 3.2, 3.2, 3.1]}, "highest_power_factor_over_relaxation_time_1e10_W_per_m_K2_s": {"300 K": 10, "600 K": 22, "900 K": 27}, "doping_at_that_power_factor_per_cm3": {"300 K": 1e+21, "600 K": 9e+20, "900 K": 1e+21}, "seebeck_coefficient_at_that_power_factor_microvolt_per_K": {"300 K": 99, "600 K": 164, "900 K": 196}, "with_a_coefficient_of_at_least_100_microvolt_per_K": {"highest_power_factor_over_relaxation_time_1e10_W_per_m_K2_s": {"300 K": 10}, "doping_at_that_power_factor_per_cm3": {"300 K": 1e+21}, "seebeck_coefficient_at_that_power_factor_microvolt_per_K": {"300 K": 100}}, "gap_of_these_bands_eV": 4.91}, "structure": {"cell": {"a": 12.277, "b": 6.821, "c": 6.858}, "sites": [["Sr", "8d", 0.2063, 0, 0], ["La", "8f", 0, 0.1673, 0.667], ["O", "4a", 0, 0, 0], ["O", "16g", 0.13, 0.1585, 0.3481]], "relaxed_in": "r²SCAN", "starting_structure": "a calculated one from the Alexandria database"}, "ground_state": {"method": "r²SCAN", "program": "dft", "energy_above_hull_meV_per_atom": 60, "magnetic_order": "none"}, "notes_on_the_results": {"notes": ["The bands are r²SCAN's, corrected by a fit to HSE06's own levels at 38 k-points. Near the edges the fit misses a point that is left out of it by about 4 meV, on average.", "The bands have a gap of 4.91 eV, against a gap of 3.89 eV in r²SCAN with spin–orbit coupling. HSE06 places f bands only roughly, so these results would be unreliable if the narrow f bands of La lay near a band edge, which this calculation doesn't tell.", "Within 0.3 eV of their top, the valence bands have maxima at Γ (one valley), at Γ (one valley, 0.10 eV lower), at a point near k = (0, 0.13, 0) (one valley, 0.28 eV lower) and at the zone-boundary point k = (1, 0, 0.5) (one valley, 0.28 eV lower). Here k is in the reciprocal axes of the conventional cell. Valleys with a barrier of under 15 meV between them count as one.", "The values without an axis are for grains of all orientations side by side. It can conduct under 5% as well along a as it does at best, so the coefficient there is of little use.", "The highest power factor is sought among the dopings of 10¹⁷ to 10²¹ per cm³ that give the coefficient the carriers' own sign, and leave the Fermi level within 0.5 eV of the gap. At 300 and 900 K it is still rising at one of those limits. At 300 K its coefficient is under 100 μV/K in size, so the carriers' own conduction of heat would leave a poor thermoelectric."]}, "run_times": {"this_property": ["r²SCAN+SOC single point with band energies, 3 runs (18 atoms, 36 k-points): from 9 s (bands at 8 k-points) to 54 s (bands at 84 k-points) on 16 vCPUs (AMD EPYC), summing to 90 s.", "Gaussian-process model of a hybrid's correction to the bands, 3 runs: 1 to 3 s each on 4 vCPUs (Intel Xeon), summing to 6 s.", "HSE06+SOC single point with band energies, 4 runs (18 atoms, 3×3×3 k-mesh, light settings): from 63 s (bands at 9 k-points) to 76 s (bands at 6 k-points) on 32 vCPUs (AMD EPYC), summing to 4.8 min.", "BoltzTraP2, band interpolation and Boltzmann transport (18 atoms, 18 bands, 96 irreducible k-points): 6 s on 4 vCPUs (Intel Xeon).", "BoltzTraP2, band interpolation and search for valleys (18 atoms, 18 bands, 96 irreducible k-points): 3 s on 4 vCPUs (Intel Xeon).", "Together these used 3.0 vCPU-hours."]}}